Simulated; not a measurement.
{"formula": "Zr3Sb", "space_group": "I-4", "property": "surface energy and work function", "of": {"face": "(1 0 0)", "termination": "ZrSb, with Zr at 0.34 Å beneath it as cut"}, "method": {"name": "r²SCAN on a slab", "program": "dft", "known_error": "In our r²SCAN tests, work functions were 0.2 eV too low on average and up to 0.7 (37 faces of 16 crystals), and five elements' mean surface energies within 21% of measurement; compounds' are untested."}, "notes": ["The surface stress is rough: in our test on one face of a metal, it went from 0.8 to 1.9 N/m with the mesh and the thickness.", "The cut breaks 27.6 Zr–Zr (3.18 to 3.56 Å) and 15.4 Zr–Sb (2.90 to 3.09 Å) bonds per nm², for the two new faces together.", "The slab is bare and stoichiometric. A learned potential (PET-OMat) chose its cut and starting positions, from which r²SCAN relaxed it. A reconstruction may have been missed, and no other thickness was tried.", "The values leave out spin–orbit coupling."], "caution": "The crystal's structure or ground state is in some doubt; see the notes after the results.", "structure": {"cell": {"a": 11.403, "c": 5.71}, "sites": [["Zr", "8g", 0.0257, 0.1423, 0.2243], ["Zr", "8g", 0.0804, 0.6063, 0.039], ["Zr", "8g", 0.1835, 0.7158, 0.4881], ["Sb", "8g", 0.0362, 0.21, 0.7217]], "relaxed_in": "r²SCAN", "starting_structure": "a calculated one from the Materials Project", "slab": {"atoms": 32, "thickness_A": 11.4, "surface_cell": {"a": 5.71, "b": 11.4, "gamma": 90.0}}}, "values": {"surface_energy_J_per_m2": 1.69, "work_function_eV": 3.5, "tensile_surface_stress_averaged_over_directions_N_per_m": 2.1, "outer_atoms_move_out_from_slab_middle_A": {"Sb": 0.09, "Zr": -0.3}}, "ground_state": {"method": "r²SCAN", "program": "dft", "energy_above_hull_meV_per_atom": 0, "magnetic_order": "none"}, "notes_on_the_results": {"notes": ["Another cut of this face gives 1.64 J/m².", "The remaining notes are on the crystal's structure and ground state.", "Only estimates put some other structures of this formula higher, so one may still be lower. They rest partly on a stored DFT result in the DFT code's r²SCAN+rVV10, shifted by a fit to the scale of the DFT code's r²SCAN, and partly on a structure that a learned potential relaxed, and DFT didn't."]}, "run_times": {"this_property": ["The learned potential PET-OMat, first guess at the structure, which DFT may not use (16 atoms): 12 s on 4 vCPUs (AMD EPYC).", "The learned potential PET-OMat, screening and relaxations of candidate slabs, 3 runs (at most 112 atoms): from 63 s (1 face) to 4.8 min (15 faces) on 16 vCPUs, summing to 7.1 min.", "r²SCAN relaxation in a fixed cell, 5 runs (32 atoms, cell with vacuum): from 70 s (28 k-points, 6 steps) to 2.0 min (25 k-points, 6 steps) on 16 vCPUs (AMD EPYC), summing to 8.0 min.", "r²SCAN single point, 8 runs: from 53 s (32 atoms, 50 k-points, cell with vacuum) to 1.8 min (16 atoms, 900 k-points) on 16 vCPUs (AMD EPYC), summing to 11 min.", "Together these used 6.9 vCPU-hours.", "These runs were for 5 cuts of its faces together."]}}